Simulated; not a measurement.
{"formula": "RaMoO4", "space_group": "I4_1/a", "property": "electric field gradients and quadrupole couplings", "method": {"name": "r²SCAN", "program": "dft", "known_error": "In our tests on 74 crystals, 83 quadrupole couplings of various elements lay typically 10% from the measured ones, and within 25% four times in five, though small ones can be far off."}, "notes": ["The gradients are for atoms at rest. Vzz is the tensor's principal value of largest size. A coupling is the size of eQVzz/h, for the isotope's tabulated quadrupole moment Q (Stone, IAEA, INDC(NDS)-0833, 2021).", "We haven't compared a gradient at Ra with measurement, so the known error doesn't cover it.", "The values leave out spin–orbit coupling.", "The remaining notes are on the crystal's structure and ground state.", "Nearly all the compounds of Ra from which the hull is built are copies of like elements' compounds, so a missing competing phase is likelier than usual.", "In a wide-gap oxide of Ti, V, Nb, Ta, Mo or W, the gap in r²SCAN is typically 0 to 15% below the measured edge of absorption, by our tests."], "structure": {"origin_choice": 2, "cell": {"a": 5.707, "c": 13.19}, "sites": [["Ra", "4a", 0, 0.25, 0.125], ["Mo", "4b", 0, 0.25, 0.625], ["O", "16f", 0.1101, 0.0177, 0.7003]], "relaxed_in": "r²SCAN", "starting_structure": "a guess, made by putting other elements into another crystal's structure, with its cell estimated from like compounds, by learned potentials and a fit to DFT's volumes"}, "values": {"sites": {"Ra": {"Vzz_1e21_V_per_m2": -14.3, "asymmetry": 0.0}, "Mo": {"Vzz_1e21_V_per_m2": 3.24, "asymmetry": 0.0, "isotope": "95Mo", "quadrupole_coupling_size_MHz": 1.73, "highest_NQR_line_MHz": 0.518}, "O": {"Vzz_1e21_V_per_m2": 1.95, "asymmetry": 0.29, "Vzz_axis": "towards a neighbouring Mo", "isotope": "17O", "quadrupole_coupling_size_MHz": 1.21, "highest_NQR_line_MHz": 0.357}}}, "ground_state": {"method": "r²SCAN", "program": "dft", "energy_above_hull_meV_per_atom": 0, "magnetic_order": "none"}, "notes_on_the_results": {"notes": ["By Löwdin's projections, O's p orbital along the axis of Vzz holds 1.54 electrons, and the two across it 1.64 each on average. These counts move charge from anions to cations, so they compare only between sites with like neighbours, and to about 0.03 electron. In our tests an imbalance of under 0.2 electron followed the gradient poorly."]}, "run_times": {"this_property": ["r²SCAN single point with electric field gradients (12 atoms, 200 k-points): 22 s on 4 vCPUs (Intel Xeon).", "r²SCAN single point (12 atoms, 200 k-points): 54 s on 4 vCPUs (Intel Xeon).", "Together these used 5.1 vCPU-minutes."]}}